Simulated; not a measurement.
{"formula": "HfZr2Ni2Pd2As4", "space_group": "Pm", "property": "plasma frequency and Fermi velocity", "method": {"name": "r²SCAN", "program": "The DFT code and BoltzTraP2 26.3.1", "known_error": "In our tests on 28 metals, its plasma frequencies missed the measured ones by 13% in the median and were mostly too high, most of all in the magnets Fe and FeSn, at 1.7 and 2.6 times the measured."}, "notes": ["BoltzTraP2 interpolated the bands from 2184 irreducible k-points. The sums over the Fermi surface are at 300 K, without spin–orbit coupling. The plasma frequency is Drude's, unscreened. All electrons are taken to have one mean free path λ, which isn't calculated. Correlations that make electrons heavier are left out."], "caution": "Some of these results are doubtful; see the notes after them.", "structure": {"cell": {"a": 6.566, "b": 3.869, "c": 7.393, "beta": 91.06}, "sites": [["Hf", "1a", 0, 0, 0], ["Zr", "1a", 0.4877, 0, 0.8698], ["Zr", "1b", 0.5552, 0.5, 0.4827], ["Ni", "1a", 0.4011, 0, 0.232], ["Ni", "1b", 0.6443, 0.5, 0.121], ["Pd", "1a", 0.8811, 0, 0.6101], ["Pd", "1b", 0.178, 0.5, 0.7395], ["As", "1a", 0.271, 0, 0.5333], ["As", "1a", 0.775, 0, 0.2843], ["As", "1b", 0.2742, 0.5, 0.086], ["As", "1b", 0.7748, 0.5, 0.8178]], "relaxed_in": "r²SCAN", "starting_structure": "a calculated one from the Open Quantum Materials Database"}, "values": {"plasma_frequency_eV": 0.98, "rms_fermi_velocity_1e5_m_per_s": 2.36, "resistivity_times_mean_free_path_1e-16_ohm_m2": 131, "lowest_plasma_frequency_eV": 0.72, "highest_plasma_frequency_eV": 1.09, "resistivity_times_mean_free_path_along_best_axis_1e-16_ohm_m2": 99.2, "resistivity_times_mean_free_path_along_worst_axis_1e-16_ohm_m2": 222}, "ground_state": {"method": "r²SCAN", "program": "dft", "energy_above_hull_meV_per_atom": 17, "magnetic_order": "none"}, "notes_on_the_results": {"notes": ["The plasma frequency is 1.09 eV along b, 1.08 at 9° from [10−1] and 0.72 at 2° from [101], with a root mean square of 0.98. On their own k-mesh, these sums have 0.11 states per eV and atom at the Fermi level.", "The resistivity times λ is 99.2 × 10⁻¹⁶ Ω m² along b, 120 at 11° from [10−1] and 222 at 4° from [101], with a harmonic mean of 131.", "In this method it has few carriers, whose number rests on a slight overlap of the bands, so these figures are only rough."]}, "run_times": {"this_property": ["r²SCAN single point with band energies, 8 runs (11 atoms, 240 k-points): from 34 s (bands at 117 k-points) to 88 s (bands at 1,092 k-points) on 16 vCPUs, summing to 7.4 min.", "BoltzTraP2, band interpolation and Boltzmann transport, 4 runs (11 atoms, 4 bands): from 2 s (117 irreducible k-points) to 18 s (2,184 irreducible k-points) on 4 vCPUs (Intel Xeon), summing to 27 s.", "Together these used 2.0 vCPU-hours."]}}